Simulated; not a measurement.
{"formula": "TlBr2Cl", "space_group": "Pnna", "property": "relaxed structure and formation energy", "method": {"name": "r²SCAN+rVV10", "program": "our DFT code"}, "notes": ["The values with spin–orbit coupling rest on a further run, with no atom moved. All the others leave it out. In our tests on six compounds, our DFT code and VASP differed by 0.01 eV per atom on average in the coupling's effect on the formation energy.", "The hull is built from a list of measured and predicted phases of these elements, in the same method. Most of those were relaxed by a learned potential and then loosely by DFT, which in a few left the potential's cell as it was.", "Without spin–orbit coupling, which lowers free atoms of Tl, Pb, Bi and Po, the cohesive energy is too high.", "The formation energy is relative to hcp Tl, solid Br₂ and Cl₂ molecules.", "Our list of phases has no other structure of this formula, so none was compared.", "The gap of a halide in r²SCAN+rVV10 is typically 25 to 35% too narrow, by our tests."], "structure": {"cell": {"a": 6.679, "b": 6.23, "c": 11.472}, "sites": [["Tl", "4c", 0.25, 0, 0.0956], ["Br", "8e", 0.0753, 0.2498, 0.9142], ["Cl", "4d", 0.0712, 0.25, 0.25]], "relaxed_in": "r²SCAN+rVV10", "before_relaxation": {"source": "a calculated one from the Alexandria database", "space_group": "Pnna", "cell": {"a": 6.913, "b": 6.54, "c": 11.754}, "sites": [["Tl", "4c", 0.25, 0, 0.0977], ["Br", "8e", 0.0682, 0.2386, 0.9169], ["Cl", "4d", 0.0822, 0.25, 0.25]]}}, "values": {"formation_energy_eV_per_atom": -0.686, "energy_above_hull_meV_per_atom": 11, "cohesive_energy_eV_per_atom": 2.34, "band_gap_eV": 1.53, "gap_is_direct": false, "least_direct_gap_eV": 1.57, "density_g_per_cm3": 5.56, "volume_Å3_per_atom": 29.83, "magnetic_order": "none", "formation_energy_with_spin_orbit_eV_per_atom": -0.667, "band_gap_with_spin_orbit_eV": 1.5, "least_direct_gap_with_spin_orbit_eV": 1.54, "dimensions_of_bonding": 3, "is_polar": false, "nearest_neighbours_Å": {"Tl–Cl": 2.64, "Tl–Br": 2.68}, "neighbours": {"Tl": "2 Cl at 2.64 Å and 4 Br (2 at 2.68 and 2 at 2.85 Å) [TlCl₂Br₄ octahedron, angles 86 to 96°]", "Br": "2 Tl at 2.68 and 2.85 Å (93° apart)", "Cl": "2 Tl at 2.64 Å (126° apart)"}, "shortest_distances_of_other_pairs_Å": {"Tl–Tl": 3.99}, "lowest_mixture_of_other_formulas": [{"formula": "TlBr3", "space_group": "C2/m", "share_of_atoms": 0.667, "formation_energy_eV_per_atom": -0.577, "structure_is_by_analogy": true}, {"formula": "TlCl3", "space_group": "C2/m", "share_of_atoms": 0.333, "formation_energy_eV_per_atom": -0.939, "structure_is_from": "the Materials Project"}], "energy_above_that_mixture_meV_per_atom": 11}, "notes_on_the_results": {"notes": ["DFT reaches this structure both by itself and after a learned potential has taken the relaxation's first steps. No distortion of lower symmetry was looked for, except any that an order of spins or orbitals brings, so the crystal may be unstable against one.", "Through its 4 Br and 2 Cl, Tl shares edges with 2 Tl, and corners with 2 Tl (Tl–Cl–Tl 126°).", "No moments survive from a start with parallel spins.", "The band gap is indirect, from a point near k = (0.26, 0, 0) to Γ. At their nearest, the two edges' k-points lie 0.25 Å⁻¹ apart. The least direct gap lies at Γ. Here k is in the reciprocal axes of the conventional cell."], "on_the_method": {"known_error": "On compounds with a large volume per atom in our tests, it missed measured formation enthalpies by 0.06 eV per atom and volumes by 1.7% on average. Its competing phases and elements may have used any of our builds. Put on one zero, their energies agreed within 0.13 meV per atom in nine of ten, but about one magnetic run in fifty ended in another state."}}, "run_times": {"relaxation_and_ground_state": ["The learned potential PET-MAD, first guess at the structure, which DFT may not use (16 atoms): 16 s on 4 vCPUs (AMD EPYC).", "Our DFT code, r²SCAN+rVV10 single point, 3 runs (16 atoms, 18 k-points): from 10 s to 26 s (spin-polarised) on 4 vCPUs (Intel Xeon), summing to 52 s.", "Our DFT code, r²SCAN+rVV10 single point (16 atoms, 90 k-points): 9 s on 16 vCPUs (Intel Xeon).", "Our DFT code, r²SCAN+rVV10 relaxation, 2 runs (16 atoms, 18 k-points): 8 s (6 steps) and 11 s (8 steps) on 16 vCPUs (Intel Xeon).", "Our DFT code, r²SCAN+rVV10 single point with band energies, 2 runs (16 atoms, 24 k-points): 8 s (bands at 21 k-points) and 13 s (bands at 58 k-points) on 16 vCPUs.", "Our DFT code, r²SCAN+rVV10+SOC single point with band energies (16 atoms, 18 k-points, bands at 13 k-points): 14 s on 16 vCPUs (Intel Xeon).", "Together these used 21 vCPU-minutes."]}}